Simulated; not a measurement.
{"formula": "AgGaTeSe", "space_group": "I2_12_12_1", "property": "spin–orbit splittings at the band edges", "method": {"name": "r²SCAN with spin–orbit coupling", "program": "dft", "known_error": "In our tests on 11 semiconductors with no atom heavier than tellurium, r²SCAN's split-off energies were typically 5% under the measured ones (in Carrier and Wei, arXiv:cond-mat/0403409), while its gaps are usually too narrow, and its spin splittings have had only one test against measurement (Sakano et al., arXiv:1205.3005)."}, "notes": ["The bands, and so the gap, were made self-consistent with spin–orbit coupling, with no atom moved.", "Coordinates of k are in the reciprocal axes of the conventional cell.", "The remaining notes are on the crystal's structure and ground state.", "r²SCAN+rVV10 puts Cu's and Ag's filled d levels too high, so such a compound's gap is typically 0.6 to 1.1 eV too narrow, and can close.", "With spin–orbit coupling a gap in r²SCAN+rVV10 is usually too narrow, so it needn't be nearer the real one than the gap without."], "structure": {"cell": {"a": 6.056, "b": 6.284, "c": 11.436}, "sites": [["Ag", "4c", 0, 0.25, 0.1086], ["Ga", "4c", 0, 0.25, 0.6192], ["Te", "4a", 0.7381, 0, 0.25], ["Se", "4b", 0.25, 0.9623, 0]], "relaxed_in": "r²SCAN+rVV10", "starting_structure": "a calculated one from the Materials Project"}, "values": {"r²SCAN_gap_without_the_coupling_eV": 0.83, "r²SCAN_gap_with_the_coupling_eV": 0.7, "valence_top_at": "near k = (0, 0.03, 0)", "conduction_bottom_at": "Γ", "valence_split_off_energy_eV": 0.48, "valence_spin_splitting_meV": 28, "valence_spin_splitting_coefficient_α_eV_Å": 0.51, "conduction_spin_splitting_meV": 0, "conduction_spin_splitting_coefficient_α_eV_Å": 0.09}, "ground_state": {"method": "r²SCAN+rVV10", "program": "dft", "energy_above_hull_meV_per_atom": 15, "magnetic_order": "none"}, "notes_on_the_results": {"notes": ["Without the coupling, the valence edge at Γ has three levels within 255 meV. With it, the second pair of levels there lies 111 meV lower than the first, and the third 577 meV lower. That fits one threefold level which the crystal field has split, with a split-off energy of 482 meV, though the levels' orbitals weren't examined.", "Without the coupling, the conduction edge isn't a threefold level that lies clear of the other bands, so it gets no split-off energy.", "Spins at the valence edge: the band's two branches lie 28 meV apart. The edge lies 0.028 Å⁻¹ from Γ, where time reversal makes them meet, and 8.2 meV higher than the band there. Near Γ they part by 2αk, with a linear coefficient α of 0.51 eV Å along [0 1 0] and 0.07 across it. The spins keep mostly to one axis, along [0 1 0]. Their component along it makes up 100% of their squared length, with each direction of k weighted by its splitting squared. By the same measure, Rashba's pattern makes up 0%.", "Spins at the conduction edge: the band's two branches lie within 1 meV of each other. Near Γ they part by 2αk, with a linear coefficient α of 0.09 eV Å in every direction. The spins point towards the point or away from it, in a radial pattern, one way where k lies along [1 0 0] and the other way where it lies across that. Their component along any one axis makes up at most 42% of their squared length, with each direction of k weighted by its splitting squared. By the same measure, Rashba's pattern makes up 0%."]}, "run_times": {"this_property": ["r²SCAN single point, 2 runs (8 atoms): 12 s (48 k-points) and 18 s (180 k-points) on 4 vCPUs (AMD EPYC).", "r²SCAN single point with band energies, 2 runs (8 atoms, 5×5×5 k-mesh): 19 s (bands at 14 k-points) and 37 s (bands at 102 k-points) on 4 vCPUs (AMD EPYC).", "r²SCAN+SOC single point with band energies (8 atoms, 72 k-points, with a search for the band edges over many further k-points): 29 s on 16 vCPUs (AMD EPYC).", "Together these used 13 vCPU-minutes."]}}